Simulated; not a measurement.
{"material": "amorphous SiO₂/largely crystalline HfO₂ with an oxide layer of 75% Nb and 25% Dy", "family": "dipole layers between amorphous silica and largely crystalline hafnia", "design": {"dopant": "Dy", "codopant": "Nb", "share": 75}, "added_cations_1e14_per_cm2": {"Dy": 1.81, "Nb": 5.44}, "method": "Learned potentials made this structure. NEP89 quenched the two films, and PET-MAD relaxed them, and then, with every mass set to 25 u, melted the middle of the stack at 5000 K, held it at 3200 K for 4.5 ps, cooled it to 1400 K in 9 ps and then to 100 K, and relaxed it. r²SCAN in our DFT code at 500 eV (PAW, Γ point, dipole correction) then relaxed it for up to 12 steps, towards 0.12 eV/Å. Atoms tagged 0 stayed where the potentials put them, and those tagged 2 moved as one body. The undoped stacks' and crystalline oxides' values were calculated beforehand in our DFT code, with the same PAW files. A threshold shift is the vacuum step of a blank, which is the same stack with a layer of HfO₂, less this stack's. The learned potential is poor for open 4f shells, so it melted Y in place of Dy, and only the DFT relaxation tells the two apart. There Dy is trivalent, with its 4f electrons held in the core, so their levels are left out of the gap.", "check_against_measurements": "This method missed its check: for six elements, differences between mean shifts were 0.32 V off, where 0.25 was allowed and predicting no change gives 0.44. That supports a large change's direction, and not its size. The other quantities are unchecked. Measured with Dy alone, in other stacks: about −0.25 V from a 1 nm cap, of which an unknown share reached the interface (Van Elshocht et al., Journal of Vacuum Science and Technology B 27, 209, 2009). No measured shift was compared for Nb.", "limits": "There is no silicon channel, gate metal or fixed charge, and the layer was put at the interface by hand. The potentials have no explicit long-range electrostatics. PET-MAD's energies favour large dipoles more than r²SCAN's do, so it probably exaggerates differences between layers. The slab's free faces can set its gap. The melt's height is fixed by an assumed volume for each oxide, which the added thickness mostly repeats.", "note": "This is one small glass. Its step scatters from glass to glass by 0.6 to 1.2 V, depending on the layer, so only the mean of many is a prediction. A state's shares are as our DFT code divides it among the atoms, and another division would give other shares.", "caution": "Some of these results are doubtful; see the notes after them.", "zero_of_the_shifts": "The blank only adds HfO₂ to HfO₂, which should shift nothing, yet its vacuum step lies 0.26 ± 0.05 V from that of the stack with no layer, for an unknown cause. So the zero of these shifts is unsure by about that much, and those from the blank were mostly more negative than the measured ones. This layer's mean shift is negative from the blank and positive from the stack with no layer, so the calculation doesn't show which way it moves a threshold.", "threshold_shift_of_all_cells_V": {"mean": -0.151, "standard_error": 0.07, "cells": 128, "mean_from_the_stack_with_no_layer": 0.113}, "r2SCAN": {"vacuum_step_hafnia_less_silica_eV": -0.844, "slab_gap_eV": 3.399, "highest_filled_state_shares": {"O": 0.95, "Si": 0.0, "Hf": 0.03, "Dy": 0.0, "Nb": 0.01}, "lowest_empty_state_shares": {"O": 0.33, "Si": 0.03, "Hf": 0.0, "Dy": 0.01, "Nb": 0.63}, "threshold_shift_V": -0.715, "largest_force_left_eV_per_angstrom": 0.119, "dopants": {"Dy": {"effective_coordination_number": 4.58, "oxygen_bond_angstrom": 2.224, "share_of_its_oxygens_on_Si": 0.11, "share_of_its_oxygens_on_Hf": 0.44}, "Nb": {"effective_coordination_number": 4.27, "oxygen_bond_angstrom": 1.89, "share_of_its_oxygens_on_Si": 0.29, "share_of_its_oxygens_on_Hf": 0.42}}, "Si_O_Si_bridges": 44, "oxygens_on_one_Si": 8, "O_O_bonds": 0}, "structure_from_the_learned_potentials": {"cell_angstrom": [10.5, 10.5, 30.0], "elements": "O O Si O O O O Si Si O O Si O O O Si O O Si Si Si O O Si O O O Si O O Si Si O O O O O Si Si O O O Si Si O O Si O O Si O O O O O O O O O Si O Si Si O O O O Si Si O O Si O Hf O Hf O Hf Hf O O Hf Hf O O O O Hf O O O O O O O Hf O Hf O Hf O Hf O O Hf O O Hf O O O Hf O Hf O O O O O Hf O O O Hf O O O O Hf Hf O Hf Hf Hf O O O Hf O O O O O Hf Dy Nb Nb O O Dy O O O Nb Nb O O O O O O Nb O O O O Nb O O O", "tags": "01110100010100111001001000001100110001001010111011101010000110101111011111221112112122221122211211111212211122222222111112111212122112122221122211111111111111111111111111", "positions_angstrom": [[2.293, 9.936, 7.316], [8.031, 0.611, 9.718], [5.272, 7.568, 12.213], [7.304, 2.652, 11.166], [10.026, 10.475, 7.522], [9.194, 0.935, 11.962], [7.614, 9.796, 6.213], [3.198, 8.731, 6.722], [0.568, 2.601, 8.789], [10.351, 5.1, 18.229], [9.346, 1.275, 5.425], [4.412, 10.431, 11.727], [1.461, 1.271, 8.797], [9.196, 4.045, 5.556], [8.722, 6.419, 15.022], [6.605, 6.375, 9.836], [5.525, 10.12, 14.826], [6.15, 9.936, 8.368], [1.002, 10.329, 8.216], [9.386, 7.279, 10.709], [3.392, 6.002, 7.598], [3.493, 7.612, 7.875], [1.624, 6.094, 13.387], [0.441, 7.893, 5.922], [5.853, 1.203, 6.407], [0.282, 7.858, 7.563], [1.754, 5.787, 7.665], [6.083, 5.442, 6.864], [5.611, 2.097, 14.868], [5.661, 0.311, 10.816], [0.398, 6.431, 8.374], [9.341, 2.633, 6.345], [8.102, 6.954, 9.838], [4.447, 3.373, 10.679], [2.081, 8.043, 5.65], [0.166, 2.857, 7.247], [4.703, 9.292, 6.24], [3.172, 4.183, 9.955], [6.062, 10.117, 6.752], [10.09, 9.16, 5.34], [3.223, 0.858, 15.258], [6.029, 2.026, 8.867], [5.979, 3.653, 11.295], [9.2, 10.286, 6.116], [1.012, 9.39, 9.565], [1.72, 3.573, 9.469], [1.792, 9.335, 10.983], [9.614, 5.577, 7.778], [0.848, 9.943, 12.174], [4.603, 0.905, 14.441], [9.783, 2.56, 9.841], [6.267, 6.156, 8.307], [6.554, 4.979, 10.595], [4.55, 5.86, 6.397], [2.649, 4.728, 17.997], [10.116, 6.56, 5.41], [7.469, 5.895, 6.09], [5.995, 3.833, 6.868], [8.076, 2.392, 7.325], [6.446, 0.568, 9.465], [3.09, 10.282, 10.839], [9.087, 5.544, 6.201], [8.607, 1.783, 10.68], [3.85, 4.76, 8.568], [2.22, 7.846, 11.42], [2.692, 5.326, 10.983], [5.633, 7.403, 10.633], [2.589, 6.432, 12.167], [6.465, 2.39, 7.35], [9.31, 6.539, 12.177], [0.185, 6.673, 9.944], [9.738, 9.93, 12.204], [6.399, 4.656, 21.1], [8.313, 0.575, 20.561], [4.659, 0.531, 22.65], [8.151, 1.792, 24.229], [4.758, 9.489, 19.027], [1.429, 5.427, 19.422], [3.296, 3.128, 19.229], [6.397, 2.944, 24.658], [3.019, 4.705, 20.828], [6.598, 8.537, 18.918], [9.897, 4.378, 23.126], [9.98, 9.838, 20.973], [4.658, 5.78, 22.644], [9.904, 0.502, 24.603], [1.147, 0.536, 22.645], [4.653, 7.04, 24.226], [1.075, 10.192, 18.877], [0.481, 0.771, 15.925], [9.906, 8.193, 24.656], [8.154, 8.508, 22.843], [4.656, 8.507, 22.837], [6.464, 10.109, 20.95], [5.003, 4.542, 19.004], [4.652, 1.792, 24.229], [7.811, 2.226, 19.544], [4.778, 5.823, 20.566], [3.373, 4.014, 14.554], [6.485, 3.107, 18.241], [2.722, 1.727, 17.889], [1.148, 1.793, 24.228], [9.143, 9.192, 13.567], [1.148, 3.26, 22.836], [1.15, 7.043, 24.223], [2.879, 9.7, 20.874], [5.095, 2.057, 19.474], [9.598, 3.394, 19.367], [6.407, 0.502, 24.6], [4.651, 3.254, 22.834], [2.9, 5.751, 24.588], [9.904, 9.63, 23.129], [8.146, 5.786, 22.646], [2.899, 4.373, 23.124], [8.148, 3.259, 22.838], [1.142, 5.784, 22.643], [2.956, 1.726, 20.739], [10.061, 2.06, 17.915], [9.907, 1.895, 20.811], [10.023, 8.71, 18.836], [9.941, 7.866, 17.151], [2.901, 8.19, 24.654], [1.197, 3.285, 19.669], [4.602, 0.435, 20.515], [6.099, 6.814, 17.828], [6.402, 5.751, 24.602], [9.726, 4.814, 20.906], [6.401, 8.192, 24.659], [2.776, 8.669, 19.041], [6.406, 9.626, 23.132], [8.159, 0.535, 22.647], [1.117, 0.906, 20.562], [7.956, 5.862, 20.584], [6.4, 4.377, 23.128], [1.096, 7.482, 19.495], [9.898, 2.944, 24.656], [2.901, 0.501, 24.596], [8.152, 7.04, 24.23], [2.9, 2.942, 24.654], [8.252, 9.851, 18.973], [7.115, 8.973, 16.882], [1.153, 8.51, 22.832], [9.897, 5.752, 24.598], [2.904, 9.626, 23.129], [1.72, 5.201, 15.306], [9.56, 2.344, 16.175], [5.162, 4.006, 14.685], [8.408, 0.942, 15.36], [2.638, 9.202, 17.124], [8.589, 6.141, 17.252], [5.818, 3.966, 12.876], [5.06, 3.765, 16.792], [4.147, 6.547, 12.709], [2.088, 0.456, 16.71], [8.441, 7.409, 13.589], [3.667, 6.866, 19.172], [5.669, 5.641, 15.445], [4.235, 1.036, 12.878], [3.269, 6.476, 16.287], [7.843, 4.681, 18.916], [8.021, 3.384, 16.72], [6.896, 0.107, 16.075], [8.503, 7.323, 19.288], [6.265, 7.242, 20.528], [0.104, 3.654, 15.42], [6.355, 1.196, 17.395], [4.615, 5.713, 17.227], [6.65, 7.376, 13.085], [9.292, 8.859, 11.04], [4.742, 9.048, 12.468]]}, "structure_after_r2SCAN": {"cell_angstrom": [10.5, 10.5, 30.0], "elements": "O O Si O O O O Si Si O O Si O O O Si O O Si Si Si O O Si O O O Si O O Si Si O O O O O Si Si O O O Si Si O O Si O O Si O O O O O O O O O Si O Si Si O O O O Si Si O O Si O Hf O Hf O Hf Hf O O Hf Hf O O O O Hf O O O O O O O Hf O Hf O Hf O Hf O O Hf O O Hf O O O Hf O Hf O O O O O Hf O O O Hf O O O O Hf Hf O Hf Hf Hf O O O Hf O O O O O Hf Dy Nb Nb O O Dy O O O Nb Nb O O O O O O Nb O O O O Nb O O O", "tags": "01110100010100111001001000001100110001001010111011101010000110101111011111221112112122221122211211111212211122222222111112111212122112122221122211111111111111111111111111", "positions_angstrom": [[2.293, 9.936, 7.316], [8.047, 0.63, 9.696], [5.328, 7.584, 12.223], [7.307, 2.648, 11.176], [10.026, 10.475, 7.522], [9.235, 0.953, 11.924], [7.614, 9.796, 6.213], [3.198, 8.731, 6.722], [0.568, 2.601, 8.789], [10.682, 5.448, 18.247], [9.346, 1.275, 5.425], [4.474, 10.45, 11.766], [1.461, 1.271, 8.797], [9.196, 4.045, 5.556], [8.873, 6.587, 15.082], [6.621, 6.373, 9.838], [5.733, 10.256, 14.848], [6.15, 9.936, 8.368], [1.002, 10.329, 8.216], [9.403, 7.289, 10.721], [3.392, 6.002, 7.598], [3.493, 7.612, 7.875], [1.703, 6.179, 13.413], [0.441, 7.893, 5.922], [5.853, 1.203, 6.407], [0.282, 7.858, 7.563], [1.754, 5.787, 7.665], [6.083, 5.442, 6.864], [5.703, 2.22, 14.93], [5.713, 0.281, 10.823], [0.398, 6.431, 8.374], [9.341, 2.633, 6.345], [8.118, 6.951, 9.854], [4.458, 3.385, 10.694], [2.081, 8.043, 5.65], [0.166, 2.857, 7.247], [4.703, 9.292, 6.24], [3.18, 4.185, 9.966], [6.062, 10.117, 6.752], [10.09, 9.16, 5.34], [3.363, 0.944, 15.271], [6.029, 2.026, 8.867], [5.99, 3.668, 11.312], [9.2, 10.286, 6.116], [1.066, 9.396, 9.567], [1.728, 3.571, 9.475], [1.854, 9.354, 10.984], [9.614, 5.577, 7.778], [0.884, 9.941, 12.16], [4.748, 0.987, 14.464], [9.779, 2.586, 9.826], [6.267, 6.156, 8.307], [6.577, 4.968, 10.578], [4.55, 5.86, 6.397], [2.944, 5.046, 18.007], [10.116, 6.56, 5.41], [7.469, 5.895, 6.09], [5.995, 3.833, 6.868], [8.076, 2.392, 7.325], [6.459, 0.569, 9.461], [3.136, 10.328, 10.891], [9.087, 5.544, 6.201], [8.613, 1.8, 10.667], [3.85, 4.76, 8.568], [2.298, 7.865, 11.399], [2.704, 5.339, 10.991], [5.654, 7.408, 10.633], [2.648, 6.459, 12.167], [6.465, 2.39, 7.35], [9.368, 6.584, 12.205], [0.197, 6.681, 9.943], [9.776, 9.952, 12.175], [6.685, 5.0, 21.153], [8.582, 0.935, 20.616], [4.942, 0.918, 22.709], [8.434, 2.18, 24.288], [5.017, 9.784, 19.121], [1.772, 5.795, 19.482], [3.567, 3.42, 19.196], [6.68, 3.331, 24.716], [3.296, 5.03, 20.887], [6.854, 8.87, 18.921], [10.18, 4.765, 23.185], [10.262, 10.218, 21.024], [4.942, 6.168, 22.703], [10.187, 0.889, 24.662], [1.431, 0.923, 22.704], [4.936, 7.427, 24.285], [1.361, 10.534, 18.931], [0.65, 0.928, 16.07], [10.19, 8.58, 24.715], [8.438, 8.896, 22.901], [4.939, 8.894, 22.896], [6.74, 10.49, 21.026], [5.281, 4.872, 19.025], [4.935, 2.18, 24.288], [8.091, 2.579, 19.599], [5.047, 6.131, 20.606], [3.489, 4.181, 14.666], [6.77, 3.418, 18.293], [2.997, 2.02, 17.868], [1.432, 2.18, 24.286], [9.173, 9.258, 13.549], [1.431, 3.647, 22.895], [1.434, 7.431, 24.281], [3.146, 10.058, 20.964], [5.37, 2.369, 19.501], [9.894, 3.751, 19.396], [6.691, 0.889, 24.659], [4.934, 3.642, 22.893], [3.184, 6.138, 24.647], [10.187, 10.017, 23.188], [8.43, 6.173, 22.704], [3.183, 4.761, 23.182], [8.432, 3.646, 22.897], [1.426, 6.171, 22.701], [3.229, 2.065, 20.74], [10.347, 2.349, 18.006], [10.181, 2.272, 20.865], [10.278, 9.065, 18.885], [10.234, 8.209, 17.203], [3.184, 8.578, 24.713], [1.493, 3.643, 19.693], [4.879, 0.771, 20.573], [6.266, 7.156, 17.804], [6.685, 6.138, 24.661], [10.015, 5.184, 20.943], [6.684, 8.579, 24.718], [3.019, 8.992, 19.167], [6.69, 10.013, 23.19], [8.442, 0.922, 22.706], [1.377, 1.274, 20.625], [8.234, 6.206, 20.631], [6.683, 4.764, 23.187], [1.311, 7.831, 19.589], [10.182, 3.332, 24.715], [3.184, 0.888, 24.655], [8.436, 7.428, 24.289], [3.183, 3.329, 24.713], [8.508, 10.188, 19.042], [7.388, 9.318, 16.918], [1.437, 8.897, 22.891], [10.181, 6.139, 24.657], [3.188, 10.013, 23.188], [1.904, 5.453, 15.399], [9.818, 2.571, 16.256], [5.274, 4.144, 14.727], [8.608, 1.255, 15.362], [2.898, 9.445, 17.24], [8.932, 6.464, 17.329], [5.855, 4.011, 12.886], [5.303, 4.0, 16.837], [4.209, 6.545, 12.701], [2.291, 0.672, 16.806], [8.499, 7.476, 13.606], [3.798, 7.146, 19.301], [5.829, 5.806, 15.386], [4.383, 1.089, 12.894], [3.509, 6.767, 16.279], [8.134, 5.038, 18.96], [8.319, 3.652, 16.816], [7.094, 0.421, 16.064], [8.76, 7.664, 19.31], [6.516, 7.561, 20.51], [0.365, 3.846, 15.476], [6.631, 1.499, 17.427], [4.856, 5.991, 17.2], [6.712, 7.392, 13.074], [9.318, 8.878, 11.019], [4.783, 9.058, 12.502]]}, "notes_on_the_results": {"known_limit": "Where our DFT code holds a lanthanide's 4f shell in the core, it uses pslibrary's PAW files with an added f projector. That projector was set by agreement with VASP, so a repeat in VASP isn't wholly independent. "}, "run_times": ["melt and quench of 2 cells with the learned potential PET-MAD, 64 runs (170 atoms): 2,602 to 6,623 s each on 4 vCPUs (AMD EPYC, Intel Xeon).", "r²SCAN relaxation in our DFT code, 128 runs (170 atoms): 112 to 731 s each on 16 vCPUs (AMD EPYC, Intel Xeon).", "HSE06 single point in our DFT code, 4 runs (170 atoms): 587 to 910 s each on 16 vCPUs (AMD EPYC, Intel Xeon)."]}